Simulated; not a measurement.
{"formula": "V2RhIr", "space_group": "Amm2", "property": "relaxed structure and formation energy", "method": {"name": "r²SCAN", "program": "dft", "known_error": "On magnetic metals in our tests, it missed measured formation enthalpies by 0.08 eV per atom and volumes by 2% on average. Its competing phases and elements may have used one too. Put on one zero, their energies agreed within 0.13 meV per atom in nine of ten, but about one magnetic run in fifty ended in another state."}, "notes": ["A learned potential took the relaxation's first steps, and DFT finished it. No distortion of lower symmetry was looked for, except any that an order of spins or orbitals brings, so the crystal may be unstable against one.", "The values with spin–orbit coupling rest on a further run, with no atom moved and the spins started along c. All the others leave it out.", "The hull is built from a list of measured and predicted phases of these elements, in the same method. Most of those were relaxed by a learned potential and then loosely by DFT, which in a few left the potential's cell as it was.", "In our tests the cohesive energies of 22 transition metals missed by 0.4 eV per atom on average, and a compound carries its elements' errors in proportion.", "The states at the Fermi level are averaged over about 0.1 eV.", "The formation energy is relative to bcc V, fcc Rh and fcc Ir.", "Our list of phases has no other structure of this formula, so none was compared."], "caution": "Some of these results are doubtful; see the notes after them.", "values": {"formation_energy_eV_per_atom": -0.532, "energy_above_hull_meV_per_atom": 0, "cohesive_energy_eV_per_atom": 6.01, "band_gap_eV": 0.0, "states_at_fermi_level_per_eV_per_atom": 0.39, "unenhanced_sommerfeld_coefficient_mJ_per_K2_per_mol_of_atoms": 0.93, "density_g_per_cm3": 12.2, "volume_Å3_per_atom": 13.51, "magnetic_order": "antiferromagnetic", "kind_of_order_is_decided_in_this_method": false, "net_moment_μB_per_formula_unit": 0.0, "formation_energy_with_spin_orbit_eV_per_atom": -0.531, "band_gap_with_spin_orbit_eV": 0.0, "states_at_fermi_level_with_spin_orbit_per_eV_per_atom": 0.4, "dimensions_of_bonding": 3, "is_polar": true, "nearest_neighbours_Å": {"V–V": 2.35, "V–Ir": 2.63, "V–Rh": 2.63}, "neighbours": {"V": "3 V (1 at 2.35 and 2 at 2.80 Å), 4 Rh (2 at 2.63 and 2 at 2.65 Å) and 4 Ir (2 at 2.63 and 2 at 2.64 Å)", "Rh": "8 V (4 at 2.63 and 4 at 2.65 Å), 2 Rh at 2.80 Å and 3 Ir at 2.91 Å", "Ir": "8 V (4 at 2.63 and 4 at 2.64 Å), 2 Ir at 2.80 Å and 3 Rh at 2.91 Å"}, "lowest_mixture_of_other_formulas": [{"formula": "V3Ir", "space_group": "Pm-3n", "share_of_atoms": 0.333, "formation_energy_eV_per_atom": -0.563, "structure_is_from": "the Materials Project"}, {"formula": "VIr", "space_group": "Cmmm", "share_of_atoms": 0.333, "formation_energy_eV_per_atom": -0.605, "structure_is_from": "the Materials Project"}, {"formula": "VRh3", "space_group": "P6_3/mmc", "share_of_atoms": 0.333, "formation_energy_eV_per_atom": -0.424, "structure_is_from": "the Materials Project"}], "energy_above_that_mixture_meV_per_atom": -2}, "structure": {"cell": {"a": 2.802, "b": 5.744, "c": 6.715}, "sites": [["V", "4d", 0, 0.2046, 0], ["Rh", "2b", 0.5, 0, 0.2846], ["Ir", "2b", 0.5, 0, 0.7178]], "relaxed_in": "r²SCAN", "before_relaxation": {"source": "a calculated one from the Open Quantum Materials Database", "space_group": "Amm2", "cell": {"a": 2.798, "b": 5.795, "c": 6.712}, "sites": [["V", "4d", 0, 0.203, 0], ["Rh", "2b", 0.5, 0, 0.2844], ["Ir", "2b", 0.5, 0, 0.7163]]}}, "notes_on_the_results": {"notes": ["The VRh₃ in the mixture lies 9 meV per atom below a measured form, which is in space group Pm-3m (COD 1523066).", "The magnetic order is undecided, since the lowest states are too close to rank with confidence. DFT often gives a metal weak moments that the real one lacks, so this one's may not be real."]}, "run_times": {"relaxation_and_ground_state": ["The learned potential PET-OMat, first guess at the structure, which DFT may not use (4 atoms): 14 s on 4 vCPUs (AMD EPYC).", "r²SCAN single point, 12 runs: from 9 s (4 atoms, 784 k-points, light settings) to 52 s (8 atoms, 432 k-points, spin-polarised, light settings) on 4 vCPUs (AMD EPYC), summing to 5.8 min.", "r²SCAN relaxation, 2 runs (4 atoms, 686 k-points): 16 s (6 steps) and 23 s (7 steps) on 4 vCPUs (AMD EPYC).", "r²SCAN relaxation, 3 runs (4 atoms, 6 steps): from 25 s (686 k-points, spin-polarised) to 90 s (4,056 k-points, spin-polarised) on 16 vCPUs, summing to 2.5 min.", "r²SCAN single point with band energies (4 atoms, 4,056 k-points, bands at 1,046 k-points, spin-polarised): 46 s on 16 vCPUs (AMD EPYC).", "r²SCAN single point with density of states (4 atoms, 2,662 k-points, spin-polarised): 28 s on 16 vCPUs (AMD EPYC).", "r²SCAN+SOC single point with density of states (4 atoms, 2,662 k-points): 5.5 min on 16 vCPUs (AMD EPYC).", "Together these used 2.9 vCPU-hours."]}}